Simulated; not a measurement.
{"formula": "Ta2MoSe2S4", "space_group": "P3m1", "property": "band gap", "method": {"name": "HSE06, without phonons or spin–orbit coupling", "program": "dft", "known_error": "In our tests HSE06 left no gap in two magnets that are measured to have one of about 1 eV or more."}, "notes": ["The calculation keeps the crystal's symmetry, so it could miss a gap that needs orbitals or charges to order, or atoms to pair.", "Spin–orbit coupling, which is left out, can open a gap in a partly filled 4d or 5d shell.", "An atomic sphere holds only a third to three quarters of a 4d or 5d ion's spin.", "The remaining notes are on the crystal's structure and ground state.", "The magnetic orders were compared without spin–orbit coupling, which is strong on Ta, and can change which is lowest."], "caution": "Some of these results are doubtful; see the notes after them.", "values": {"band_gap_eV": 0.0, "sizes_of_the_largest_moments_within_atomic_spheres_μB": {"Ta": 0.38}}, "structure": {"cell": {"a": 3.319, "c": 19.379}, "sites": [["Ta", "1a", 0, 0, 0], ["Ta", "1b", "1/3", "2/3", 0.3181], ["Mo", "1a", 0, 0, 0.6454], ["Se", "1b", "1/3", "2/3", 0.5601], ["Se", "1b", "1/3", "2/3", 0.7306], ["S", "1a", 0, 0, 0.2377], ["S", "1a", 0, 0, 0.3985], ["S", "1b", "1/3", "2/3", 0.0804], ["S", "1b", "1/3", "2/3", 0.9196]], "relaxed_in": "r²SCAN+rVV10", "starting_structure": "a calculated one from the Alexandria database"}, "ground_state": {"method": "r²SCAN+rVV10", "program": "dft", "energy_above_hull_meV_per_atom": 8, "band_gap_eV": 0.0, "band_gap_with_spin_orbit_eV": 0.0, "magnetic_order": "ferromagnetic", "kind_of_order_is_decided_in_this_method": false}, "notes_on_the_results": {"notes": ["Neither spin has a gap at the Fermi level in HSE06.", "HSE06's run for the gap ends with other moments than the ground state's: the net moment per formula unit goes from 1.32 to 1.64 μB.", "The remaining notes are on the crystal's structure and ground state.", "The magnetic order is undecided, since the lowest states are too close to rank with confidence. DFT often gives a metal weak moments that the real one lacks, so this one's may not be real."]}, "run_times": {"this_property": ["HSE06 single point with band energies (9 atoms, 144 k-points, bands at 4 k-points, spin-polarised): 2.5 min on 16 vCPUs (AMD EPYC).", "HSE06 single point with band energies (9 atoms, 144 k-points, bands at 4 k-points, spin-polarised): 71 s on 32 vCPUs (AMD EPYC).", "PBEsol+U single point, 4 runs (9 atoms, 25 k-points, spin-polarised): 9 to 17 s each on 4 vCPUs (AMD EPYC), summing to 51 s.", "PBEsol+U search for the lowest filling of the orbitals (9 atoms, 25 k-points, spin-polarised, light settings): 1.9 min on 4 vCPUs (AMD EPYC).", "Together these used 88 vCPU-minutes."]}}